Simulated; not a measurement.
{"formula": "NaNb3Cl8", "space_group": "R-3m", "property": "Bader charges", "method": {"name": "r²SCAN, with Bader's analysis of the density", "program": "our DFT code", "known_error": "In our tests on over 100 crystals, our DFT code's and VASP's mean charges of an element differed by 0.01 e in the median, and by about 0.3 e at most, in perchlorates, where our DFT code's match a calculation with all the electrons."}, "notes": ["Sites are numbered by element in the order of the structure's list, and are given only where an element's atoms differ by 0.05 e or more.", "A Bader charge is not an oxidation state: in a salt it's usually smaller, and in an alloy it also counts how the atoms share the space.", "Our own script averages the atoms' charges, and gives any maximum of the density on a bond between two like atoms of a non-metal or metalloid to those atoms.", "The remaining notes are on the crystal's structure and ground state.", "r²SCAN can choose the wrong magnetic order, or give one to a crystal that really has none."], "caution": "The crystal's structure or ground state is in some doubt; see the notes after the results.", "values": {"mean_charges_e": {"Na": 0.88, "Nb": 1.48, "Cl": -0.67}, "charges_of_unlike_sites_e": {"Cl1": -0.59, "Cl2": -0.68, "Cl3": -0.7, "Cl4": -0.65}, "mean_basin_volumes_Å3": {"Na": 9.5, "Nb": 13.9, "Cl": 27.4}}, "structure": {"cell": {"a": 6.811, "c": 42.197}, "sites": [["Na", "3a", 0, 0, 0], ["Na", "3b", 0, 0, 0.5], ["Nb", "18h", 0.1347, 0.8653, 0.0882], ["Cl", "6c", 0, 0, 0.1324], ["Cl", "6c", 0, 0, 0.3903], ["Cl", "18h", 0.1648, 0.8352, 0.2122], ["Cl", "18h", 0.1646, 0.8354, 0.9524]], "relaxed_in": "r²SCAN", "starting_structure": "a calculated one from the Materials Cloud three-dimensional crystals database, as copied in the data set Massive Atomic Diversity"}, "ground_state": {"method": "r²SCAN", "program": "our DFT code", "energy_above_hull_meV_per_atom": 35, "magnetic_order": "antiferromagnetic"}, "notes_on_the_results": {"notes": ["The basins leave out 4% of the cell, where the density is under 0.001 electrons per bohr³.", "The remaining notes are on the crystal's structure and ground state.", "In its magnetic order, a distortion shifts atoms by up to 0.02 Å, which is averaged out in the structure that is given.", "Without a U, the gap in r²SCAN of a compound with moments on an open d shell can be several times too narrow."]}, "run_times": {"this_property": ["Our DFT code, r²SCAN single point with Bader charges (24 atoms, 128 k-points, spin-polarised): 3.2 min on 16 vCPUs (AMD EPYC)."]}}